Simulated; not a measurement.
{"material": "amorphous SiO₂/largely crystalline HfO₂ with an oxide layer of 75% Mo and 25% Gd", "family": "dipole layers between amorphous silica and largely crystalline hafnia", "design": {"dopant": "Mo", "codopant": "Gd", "share": 25}, "added_cations_1e14_per_cm2": {"Gd": 1.81, "Mo": 5.44}, "method": "Learned potentials made this structure. NEP89 quenched the two films, and PET-MAD relaxed them, and then, with every mass set to 25 u, melted the middle of the stack at 5000 K, held it at 3200 K for 4.5 ps, cooled it to 1400 K in 9 ps and then to 100 K, and relaxed it. r²SCAN in VASP at 420 eV (PAW, Γ point, dipole correction) then relaxed it for up to 12 steps, towards 0.12 eV/Å. Atoms tagged 0 stayed where the potentials put them, and those tagged 2 moved as one body. A threshold shift is the vacuum step of a blank, which is the same stack with a layer of HfO₂, less this stack's. The learned potential is poor for open 4f shells, so it melted Y in place of Gd, and only the DFT relaxation tells the two apart. There Gd is trivalent, with its 4f electrons held in the core, so their levels are left out of the gap. Our DFT code has no PAW file of Eu, Gd or Yb with 4f in the core, so VASP calculated these cells. The undoped ones are our DFT code's.", "check_against_measurements": "This method missed its check: for six elements, differences between mean shifts were 0.32 V off, where 0.25 was allowed and predicting no change gives 0.44. That supports a large change's direction, and not its size. The other quantities are unchecked. Measured with Gd alone, in other stacks: about −0.35 V from a cap of unknown dose, though +0.11 V without the gate's silicon overlayer (Caraveo-Frescas et al., Applied Physics Letters, 2012). No measured shift was compared for Mo.", "limits": "There is no silicon channel, gate metal or fixed charge, and the layer was put at the interface by hand. The potentials have no explicit long-range electrostatics. PET-MAD's energies favour large dipoles more than r²SCAN's do, so it probably exaggerates differences between layers. The slab's free faces can set its gap. The melt's height is fixed by an assumed volume for each oxide, which the added thickness mostly repeats.", "note": "This is one small glass. Its step scatters from glass to glass by 0.6 to 1.2 V, depending on the layer, so only the mean of many is a prediction. A state's shares are of its weight inside VASP's PAW spheres, and another division would give other shares.", "zero_of_the_shifts": "The blank only adds HfO₂ to HfO₂, which should shift nothing, yet its vacuum step lies 0.26 ± 0.05 V from that of the stack with no layer, for an unknown cause. So the zero of these shifts is unsure by about that much, and those from the blank were mostly more negative than the measured ones.", "threshold_shift_of_all_cells_V": {"mean": -0.372, "standard_error": 0.076, "cells": 127, "mean_from_the_stack_with_no_layer": -0.111}, "r2SCAN": {"vacuum_step_hafnia_less_silica_eV": -2.094, "slab_gap_eV": 2.428, "highest_filled_state_shares": {"Si": 0.0, "O": 0.95, "Hf": 0.02, "Mo": 0.01, "Gd": 0.02}, "lowest_empty_state_shares": {"Si": 0.0, "O": 0.25, "Hf": 0.06, "Mo": 0.69, "Gd": 0.0}, "threshold_shift_V": 0.621, "largest_force_left_eV_per_angstrom": 0.314, "dopants": {"Gd": {"effective_coordination_number": 5.32, "oxygen_bond_angstrom": 2.285, "share_of_its_oxygens_on_Si": 0.17, "share_of_its_oxygens_on_Hf": 0.5}, "Mo": {"effective_coordination_number": 4.16, "oxygen_bond_angstrom": 1.816, "share_of_its_oxygens_on_Si": 0.08, "share_of_its_oxygens_on_Hf": 0.58}}, "Si_O_Si_bridges": 46, "oxygens_on_one_Si": 4, "O_O_bonds": 0}, "structure_from_the_learned_potentials": {"cell_angstrom": [10.5, 10.5, 30.0], "elements": "Si Si O O O O O Si O O Si O O O Si O O O Si O O Si Si O O O O Si O O O O Si O Si O Si O Si O O O O O Si O Si Si Si O O Si Si O O O O O O Si O O O O O Si O Si Si O Si O O O O Hf O Hf Hf Hf O O O O O O Hf Hf Hf O O O Hf Hf Hf O O O O O Hf O O O O Hf Hf O O Hf O Hf O O O Hf Hf O O O Hf Hf O O Hf O Hf Hf O Hf O Hf O O O O O O O O O O O O O O O Mo O Mo O Mo Gd O O O O O O O O Mo O Mo O O O O O O O Gd Mo", "tags": "00011101010000001100100100011011000111101101111110000000010110110001011022212212211211211212211211212222111122221212121212111122212211111111222211111111111111111111111111111", "positions_angstrom": [[7.484, 8.54, 5.992], [7.099, 0.85, 5.981], [1.597, 6.34, 5.65], [8.616, 5.916, 14.694], [5.592, 4.182, 12.04], [8.249, 0.105, 11.324], [4.735, 9.194, 8.659], [1.761, 8.944, 11.384], [6.748, 2.186, 5.114], [0.292, 0.938, 10.834], [2.865, 2.581, 6.117], [6.34, 3.605, 7.225], [8.898, 7.745, 6.039], [1.711, 3.65, 5.68], [1.023, 4.974, 6.292], [5.766, 0.5, 6.88], [3.366, 5.513, 12.268], [5.801, 1.437, 15.52], [5.43, 6.338, 5.756], [4.28, 2.982, 5.477], [6.674, 2.301, 10.76], [6.027, 9.98, 8.131], [9.657, 0.68, 7.811], [9.817, 3.212, 11.099], [5.428, 6.012, 7.371], [2.886, 7.628, 7.607], [1.308, 4.886, 7.894], [4.647, 4.986, 13.102], [1.836, 6.153, 10.082], [9.919, 5.189, 6.1], [6.735, 0.256, 9.297], [0.642, 5.259, 12.222], [6.574, 5.019, 8.008], [10.076, 2.051, 8.605], [5.82, 3.424, 5.684], [1.709, 2.983, 9.926], [6.776, 0.68, 10.836], [5.459, 0.077, 11.586], [1.954, 6.092, 11.724], [6.456, 7.503, 5.326], [3.543, 1.109, 10.079], [9.895, 5.392, 9.884], [7.07, 8.876, 7.54], [1.924, 7.605, 12.268], [5.783, 3.636, 10.538], [6.559, 4.72, 9.592], [9.823, 4.798, 11.378], [3.884, 0.645, 11.639], [9.707, 10.253, 10.627], [3.097, 2.569, 7.717], [2.08, 8.963, 5.521], [1.762, 10.338, 6.351], [2.645, 7.499, 6.002], [8.332, 1.097, 7.001], [2.472, 10.2, 7.795], [7.482, 9.965, 5.18], [10.321, 6.966, 8.05], [2.394, 8.743, 9.911], [4.007, 6.961, 5.313], [0.652, 5.9, 8.994], [2.731, 10.054, 12.054], [2.395, 1.121, 5.596], [9.489, 10.074, 9.007], [4.34, 3.512, 9.814], [0.201, 0.15, 6.68], [9.241, 6.435, 6.929], [7.943, 5.784, 7.62], [0.229, 2.349, 10.078], [3.154, 8.936, 8.529], [0.11, 9.059, 11.266], [3.16, 2.515, 9.343], [5.884, 4.93, 5.028], [5.556, 4.194, 22.955], [5.559, 7.694, 22.949], [8.084, 0.7, 23.15], [0.384, 7.651, 20.854], [8.081, 7.698, 23.146], [4.3, 0.694, 24.533], [4.986, 0.608, 20.983], [9.55, 4.196, 24.545], [2.83, 7.691, 23.14], [1.31, 9.435, 21.342], [6.794, 4.331, 15.727], [0.309, 0.707, 22.951], [9.373, 9.156, 20.603], [1.338, 5.859, 21.303], [4.301, 4.192, 24.538], [5.17, 4.371, 20.885], [5.338, 1.172, 17.504], [5.59, 2.446, 24.912], [7.913, 3.263, 13.789], [0.306, 4.194, 22.962], [9.55, 7.697, 24.534], [7.833, 5.942, 19.53], [7.895, 2.467, 19.658], [3.15, 2.44, 24.967], [4.094, 2.494, 21.177], [3.682, 1.179, 19.035], [0.342, 9.449, 24.896], [0.574, 7.482, 18.84], [1.718, 9.445, 23.428], [0.308, 7.693, 22.951], [2.834, 0.697, 23.142], [3.151, 9.442, 24.954], [6.282, 4.579, 19.091], [10.454, 0.463, 20.769], [10.492, 4.265, 20.786], [1.881, 1.296, 16.611], [8.4, 5.952, 24.966], [9.553, 0.698, 24.536], [5.561, 0.704, 22.953], [1.714, 2.444, 23.441], [9.575, 2.402, 21.028], [5.59, 9.445, 24.9], [1.602, 2.399, 21.282], [6.966, 5.946, 23.438], [5.438, 4.482, 17.163], [8.082, 4.197, 23.158], [3.834, 1.78, 12.742], [3.152, 5.947, 24.964], [5.231, 7.728, 20.936], [6.969, 9.449, 23.437], [4.652, 6.206, 17.049], [8.438, 5.259, 12.106], [7.664, 9.638, 19.443], [6.718, 2.68, 21.258], [4.299, 7.691, 24.528], [1.714, 5.941, 23.44], [8.403, 9.448, 24.964], [7.574, 2.404, 15.627], [0.34, 5.949, 24.912], [6.966, 2.448, 23.443], [8.841, 6.331, 17.736], [9.432, 8.266, 15.634], [6.682, 9.5, 21.291], [6.252, 0.81, 19.458], [3.682, 4.021, 19.362], [4.187, 6.089, 20.909], [9.395, 6.178, 20.76], [4.124, 9.372, 20.895], [8.402, 2.447, 24.972], [5.59, 5.946, 24.905], [0.342, 2.444, 24.915], [2.83, 4.193, 23.156], [8.825, 8.936, 17.863], [9.555, 2.552, 16.178], [6.481, 7.708, 19.233], [7.983, 9.227, 16.148], [6.597, 9.88, 17.534], [2.252, 10.15, 17.838], [1.513, 3.006, 14.542], [2.656, 2.63, 19.745], [5.008, 8.242, 17.236], [1.27, 0.579, 19.168], [0.789, 6.383, 16.333], [8.879, 0.755, 19.344], [1.192, 3.535, 19.174], [3.124, 8.802, 18.556], [0.208, 0.586, 14.396], [1.041, 9.249, 16.996], [7.042, 2.439, 17.647], [10.25, 7.347, 17.226], [3.917, 10.285, 16.759], [0.57, 1.856, 15.45], [6.623, 8.262, 15.573], [4.291, 2.882, 17.028], [4.259, 4.221, 14.436], [8.166, 0.298, 15.41], [6.726, 5.914, 21.297], [5.919, 5.99, 13.612], [8.889, 4.187, 19.407], [3.72, 2.232, 14.797], [7.549, 5.051, 13.752]]}, "structure_after_r2SCAN": {"cell_angstrom": [10.5, 10.5, 30.0], "elements": "Si Si O O O O O Si O O Si O O O Si O O O Si O O Si Si O O O O Si O O O O Si O Si O Si O Si O O O O O Si O Si Si Si O O Si Si O O O O O O Si O O O O O Si O Si Si O Si O O O O Hf O Hf Hf Hf O O O O O O Hf Hf Hf O O O Hf Hf Hf O O O O O Hf O O O O Hf Hf O O Hf O Hf O O O Hf Hf O O O Hf Hf O O Hf O Hf Hf O Hf O Hf O O O O O O O O O O O O O O O Mo O Mo O Mo Gd O O O O O O O O Mo O Mo O O O O O O O Gd Mo", "tags": "00011101010000001100100100011011000111101101111110000000010110110001011022212212211211211212211211212222111122221212121212111122212211111111222211111111111111111111111111111", "positions_angstrom": [[7.484, 8.54, 5.992], [7.099, 0.85, 5.981], [1.597, 6.34, 5.65], [8.559, 6.068, 14.59], [5.562, 4.212, 12.06], [8.23, 0.108, 11.333], [4.735, 9.194, 8.659], [1.753, 8.972, 11.384], [6.748, 2.186, 5.114], [0.275, 0.947, 10.841], [2.865, 2.581, 6.117], [6.34, 3.605, 7.225], [8.898, 7.745, 6.039], [1.711, 3.65, 5.68], [1.023, 4.974, 6.292], [5.766, 0.5, 6.88], [3.316, 5.522, 12.225], [5.479, 1.691, 15.335], [5.43, 6.338, 5.756], [4.28, 2.982, 5.477], [6.665, 2.32, 10.786], [6.027, 9.98, 8.131], [9.657, 0.68, 7.811], [9.805, 3.221, 11.105], [5.428, 6.012, 7.371], [2.886, 7.628, 7.607], [1.308, 4.886, 7.894], [4.609, 5.08, 13.063], [1.81, 6.194, 10.074], [9.919, 5.189, 6.1], [6.708, 0.263, 9.313], [0.592, 5.307, 12.198], [6.574, 5.019, 8.008], [10.076, 2.051, 8.605], [5.82, 3.424, 5.684], [1.705, 2.984, 9.937], [6.761, 0.696, 10.848], [5.427, 0.129, 11.609], [1.908, 6.128, 11.707], [6.456, 7.503, 5.326], [3.527, 1.085, 10.023], [9.892, 5.37, 9.848], [7.07, 8.876, 7.54], [1.926, 7.634, 12.274], [5.769, 3.649, 10.55], [6.539, 4.727, 9.598], [9.788, 4.812, 11.349], [3.854, 0.685, 11.593], [9.689, 10.261, 10.633], [3.097, 2.569, 7.717], [2.08, 8.963, 5.521], [1.762, 10.338, 6.351], [2.645, 7.499, 6.002], [8.332, 1.097, 7.001], [2.472, 10.2, 7.795], [7.482, 9.965, 5.18], [10.321, 6.966, 8.05], [2.412, 8.758, 9.927], [4.007, 6.961, 5.313], [0.648, 5.901, 8.979], [2.716, 10.093, 12.062], [2.395, 1.121, 5.596], [9.477, 10.085, 9.015], [4.327, 3.5, 9.839], [0.201, 0.15, 6.68], [9.241, 6.435, 6.929], [7.943, 5.784, 7.62], [0.22, 2.358, 10.08], [3.154, 8.936, 8.529], [0.105, 9.069, 11.26], [3.148, 2.518, 9.333], [5.884, 4.93, 5.028], [5.001, 4.435, 22.68], [5.004, 7.936, 22.674], [7.529, 0.942, 22.874], [-0.155, 7.922, 20.603], [7.526, 7.94, 22.871], [3.745, 0.935, 24.257], [4.496, 0.869, 20.701], [8.995, 4.438, 24.269], [2.275, 7.932, 22.864], [0.798, 9.689, 21.077], [6.639, 4.527, 15.54], [-0.246, 0.948, 22.676], [8.89, 9.414, 20.374], [0.777, 6.107, 21.059], [3.746, 4.434, 24.263], [4.637, 4.615, 20.569], [4.98, 1.409, 17.302], [5.035, 2.688, 24.637], [7.867, 3.383, 13.715], [-0.25, 4.436, 22.686], [8.995, 7.939, 24.258], [7.281, 6.166, 19.233], [7.433, 2.677, 19.45], [2.595, 2.681, 24.692], [3.553, 2.729, 20.928], [3.286, 1.378, 18.803], [-0.214, 9.69, 24.62], [0.173, 7.742, 18.623], [1.163, 9.686, 23.153], [-0.247, 7.934, 22.676], [2.279, 0.939, 22.867], [2.596, 9.684, 24.678], [5.727, 4.839, 18.756], [10.007, 0.754, 20.506], [9.936, 4.569, 20.528], [1.564, 1.518, 16.342], [7.845, 6.194, 24.691], [8.998, 0.94, 24.261], [5.006, 0.946, 22.678], [1.159, 2.686, 23.166], [9.075, 2.669, 20.783], [5.034, 9.687, 24.625], [1.092, 2.499, 21.046], [6.411, 6.188, 23.163], [5.03, 4.688, 16.702], [7.526, 4.439, 22.883], [3.742, 1.908, 12.602], [2.596, 6.188, 24.689], [4.726, 7.982, 20.662], [6.414, 9.69, 23.161], [4.29, 6.421, 16.68], [8.401, 5.318, 12.034], [7.229, 9.863, 19.213], [6.166, 2.902, 20.989], [3.744, 7.933, 24.253], [1.158, 6.183, 23.165], [7.848, 9.689, 24.689], [7.292, 2.559, 15.468], [-0.215, 6.19, 24.637], [6.411, 2.69, 23.168], [8.415, 6.561, 17.523], [9.127, 8.504, 15.435], [6.183, 9.704, 21.028], [5.837, 1.021, 19.232], [3.117, 4.226, 19.116], [3.689, 6.339, 20.625], [8.864, 6.47, 20.43], [3.644, 9.633, 20.681], [7.847, 2.688, 24.697], [5.034, 6.187, 24.629], [-0.213, 2.685, 24.64], [2.275, 4.435, 22.88], [8.415, 9.151, 17.659], [9.256, 2.685, 16.063], [5.991, 7.962, 18.951], [7.64, 9.438, 15.926], [6.232, 10.129, 17.264], [1.906, 10.41, 17.619], [1.168, 3.159, 14.25], [2.125, 2.816, 19.512], [4.622, 8.467, 16.919], [0.876, 0.901, 18.924], [0.427, 6.535, 16.218], [8.443, 0.982, 19.116], [0.64, 3.771, 19.014], [2.774, 9.046, 18.317], [-0.173, 0.723, 14.211], [0.669, 9.511, 16.812], [6.692, 2.628, 17.453], [9.852, 7.545, 17.016], [3.552, 10.551, 16.5], [0.218, 2.037, 15.203], [6.314, 8.442, 15.334], [3.911, 3.08, 16.851], [4.189, 4.364, 14.448], [7.796, 0.494, 15.135], [6.203, 6.142, 21.01], [5.841, 6.135, 13.491], [8.338, 4.432, 19.192], [3.342, 2.337, 14.639], [7.483, 5.181, 13.672]]}, "run_times": ["melt and quench of 2 cells with the learned potential PET-MAD, 64 runs (173 atoms): 2,677 to 6,083 s each on 4 vCPUs (AMD EPYC, Intel Xeon).", "r²SCAN relaxation in VASP, 128 runs (173 atoms): 1,698 to 10,120 s each on 16 vCPUs (AMD EPYC, Intel Xeon).", "HSE06 single point in VASP, 4 runs (173 atoms): 1,449 to 2,208 s each on 16 vCPUs (AMD EPYC, Intel Xeon)."]}